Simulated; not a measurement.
{"material": "amorphous In₀.₈Nb₀.₂O₁.₇ on 4H-SiC", "family": "amorphous insulators on GaN and silicon carbide", "design": {"channel": "4H-SiC", "host": "In", "guest": "Nb", "share": 0.2, "nitrogen": 0}, "what": "one periodic stack of amorphous In₀.₈Nb₀.₂O₁.₇ and 4H-SiC(0001), with two interfaces", "formula": "In32Nb8C120H24O80Si120", "method": "Quenched from the melt with the learned potential PET-MAD, and partly relaxed in r²SCAN with the channel's inner planes held. The barriers use this stack's line-up, HSE06 edges for the channel, and dielectric-dependent PBE0 edges for the vibrating glass. The channel is two mirrored halves, whose backs are capped with hydrogen and face each other across a gap.", "check_against_measurements": {"summary": "Barriers for holes were compared with 18 photoemission values from three groups, mostly of simple oxides on GaN. A change of insulator within one group's values was 0.63 eV off, against 1.03 eV for predicting no change, but among the metal oxides alone it was hardly better than predicting no change. Barriers for electrons failed the same check (1.6 eV off, no better than no change), and oxynitrides, the interface's own dipole and the other properties are unchecked.", "properties": {"barrier for holes": {"bar": "missed, with an error in a change of 0.63 eV, where 0.5 was allowed and predicting no change gives 1.03", "least_change_taken_as_resolved": "0.65 eV"}}, "failed": {"barrier for electrons": "an error in a change of 1.63 eV, against a bar of 0.50 and 1.60 for predicting no change"}}, "known_limit": "Against 12 measured cases on GaN and SiC, ten of this method's conduction edges were within about 0.8 eV, as often high as low. MgO's was about 3 eV too low, and that of an oxide of Al and Ti 1.5 eV too high. So a change in the barrier for electrons between insulators was no better than predicting none.", "caveats": ["By our own rule, a cell is partly crystallised if its cations' strongest Bragg peak is over half a perfect crystal's. Glassy ones have 0.15 to 0.4 of it, and some lie between.", "The hybrid's gaps of these glasses can miss those of real films by about 2 eV either way. Silica's is 9.9 eV against a measured 8.9 (Afanas'ev and Stesmans, 2000), and MgO's barriers on GaN are 2.3 eV for holes and 0.1 for electrons, against a measured 1.2 and 2.8 (Supardan and colleagues, 2019)."], "quench_ps": 13.8, "partly_crystallised": false, "strongest_bragg_peak_of_the_cations": 0.429, "barriers_ev": {"electrons": -2.04, "holes": 2.402}, "r2scan_gap_at_one_k_point_ev": 0.61, "largest_force_left_ev_angstrom": 0.043, "structure_from_learned_potential": {"lattice_angstrom": [[9.228, 5.328, 0.0], [-9.228, 5.328, 0.0], [0.0, 0.0, 46.236]], "sites_fractional": [["Si", 0.9994, 0.5055, 0.5911], ["Si", 0.1681, 0.8365, 0.5938], ["Si", 0.0016, 0.0064, 0.5936], ["Si", 0.1638, 0.338, 0.5935], ["Si", 0.3321, 0.6664, 0.5923], ["Si", 0.3328, 0.1719, 0.5946], ["Si", 0.4996, 0.5041, 0.5944], ["Si", 0.6655, 0.8373, 0.5926], ["Si", 0.501, 0.005, 0.5934], ["Si", 0.6648, 0.3383, 0.5936], ["Si", 0.8323, 0.6727, 0.5943], ["Si", 0.833, 0.1754, 0.5927], ["C", 0.1671, 0.6712, 0.5787], ["C", 0.3334, 0.0038, 0.5801], ["C", 0.1659, 0.1715, 0.5798], ["C", 0.3317, 0.5003, 0.5793], ["C", 0.4992, 0.8369, 0.5793], ["C", 0.4985, 0.337, 0.5797], ["C", 0.6665, 0.6709, 0.5795], ["C", 0.8339, 0.0059, 0.58], ["C", 0.6658, 0.1708, 0.5793], ["C", 0.8321, 0.5059, 0.5795], ["C", 0.0013, 0.8383, 0.5804], ["C", 0.9993, 0.3378, 0.5786], ["Si", 0.1669, 0.6678, 0.5383], ["Si", 0.3333, 0.0008, 0.539], ["Si", 0.1668, 0.1677, 0.5389], ["Si", 0.3331, 0.4995, 0.5387], ["Si", 0.4998, 0.8339, 0.5385], ["Si", 0.4994, 0.3339, 0.539], ["Si", 0.6665, 0.6669, 0.5388], ["Si", 0.8336, 0.001, 0.5387], ["Si", 0.6662, 0.1672, 0.5386], ["Si", 0.8326, 0.5012, 0.5387], ["Si", 0.0003, 0.8342, 0.539], ["Si", 1.0, 0.3338, 0.5381], ["C", 0.1667, 0.5, 0.5248], ["C", 0.3333, 0.8333, 0.5248], ["C", 0.1667, 1.0, 0.5248], ["C", 0.3333, 0.3333, 0.5248], ["C", 0.5, 0.6667, 0.5248], ["C", 0.5, 0.1667, 0.5248], ["C", 0.6667, 0.5, 0.5248], ["C", 0.8333, 0.8333, 0.5248], ["C", 0.6667, 1.0, 0.5248], ["C", 0.8333, 0.3333, 0.5248], ["C", 0.0, 0.6667, 0.5248], ["C", 0.0, 0.1667, 0.5248], ["Si", 0.1667, 0.5, 0.4838], ["Si", 0.3333, 0.8333, 0.4838], ["Si", 0.1667, 1.0, 0.4838], ["Si", 0.3333, 0.3333, 0.4838], ["Si", 0.5, 0.6667, 0.4838], ["Si", 0.5, 0.1667, 0.4838], ["Si", 0.6667, 0.5, 0.4838], ["Si", 0.8333, 0.8333, 0.4838], ["Si", 0.6667, 1.0, 0.4838], ["Si", 0.8333, 0.3333, 0.4838], ["Si", 0.0, 0.6667, 0.4838], ["Si", 0.0, 0.1667, 0.4838], ["C", 0.1667, 0.6667, 0.4702], ["C", 0.3333, 0.0, 0.4702], ["C", 0.1667, 0.1667, 0.4702], ["C", 0.3333, 0.5, 0.4702], ["C", 0.5, 0.8333, 0.4702], ["C", 0.5, 0.3333, 0.4702], ["C", 0.6667, 0.6667, 0.4702], ["C", 0.8333, 0.0, 0.4702], ["C", 0.6667, 0.1667, 0.4702], ["C", 0.8333, 0.5, 0.4702], ["C", 0.0, 0.8333, 0.4702], ["C", 0.0, 0.3333, 0.4702], ["Si", 0.1667, 0.6667, 0.4293], ["Si", 0.3333, 0.0, 0.4293], ["Si", 0.1667, 0.1667, 0.4293], ["Si", 0.3333, 0.5, 0.4293], ["Si", 0.5, 0.8333, 0.4293], ["Si", 0.5, 0.3333, 0.4293], ["Si", 0.6667, 0.6667, 0.4293], ["Si", 0.8333, 0.0, 0.4293], ["Si", 0.6667, 0.1667, 0.4293], ["Si", 0.8333, 0.5, 0.4293], ["Si", 0.0, 0.8333, 0.4293], ["Si", 0.0, 0.3333, 0.4293], ["C", 1.0, 0.5, 0.4158], ["C", 0.1667, 0.8333, 0.4158], ["C", 0.0, 0.0, 0.4158], ["C", 0.1667, 0.3333, 0.4158], ["C", 0.3333, 0.6667, 0.4158], ["C", 0.3333, 0.1667, 0.4158], ["C", 0.5, 0.5, 0.4158], ["C", 0.6667, 0.8333, 0.4158], ["C", 0.5, 1.0, 0.4158], ["C", 0.6667, 0.3333, 0.4158], ["C", 0.8333, 0.6667, 0.4158], ["C", 0.8333, 0.1667, 0.4158], ["Si", 1.0, 0.5, 0.3749], ["Si", 0.1667, 0.8333, 0.3749], ["Si", 0.0, 0.0, 0.3749], ["Si", 0.1667, 0.3333, 0.3749], ["Si", 0.3333, 0.6667, 0.3749], ["Si", 0.3333, 0.1667, 0.3749], ["Si", 0.5, 0.5, 0.3749], ["Si", 0.6667, 0.8333, 0.3749], ["Si", 0.5, 1.0, 0.3749], ["Si", 0.6667, 0.3333, 0.3749], ["Si", 0.8333, 0.6667, 0.3749], ["Si", 0.8333, 0.1667, 0.3749], ["C", 0.1667, 0.6667, 0.3612], ["C", 0.3333, 0.0, 0.3612], ["C", 0.1667, 0.1667, 0.3612], ["C", 0.3333, 0.5, 0.3612], ["C", 0.5, 0.8333, 0.3612], ["C", 0.5, 0.3333, 0.3612], ["C", 0.6667, 0.6667, 0.3612], ["C", 0.8333, 0.0, 0.3612], ["C", 0.6667, 0.1667, 0.3612], ["C", 0.8333, 0.5, 0.3612], ["C", 0.0, 0.8333, 0.3612], ["C", 0.0, 0.3333, 0.3612], ["H", 0.1667, 0.6667, 0.3381], ["H", 0.3333, 0.0, 0.3381], ["H", 0.1667, 0.1667, 0.3381], ["H", 0.3333, 0.5, 0.3381], ["H", 0.5, 0.8333, 0.3381], ["H", 0.5, 0.3333, 0.3381], ["H", 0.6667, 0.6667, 0.3381], ["H", 0.8333, 0.0, 0.3381], ["H", 0.6667, 0.1667, 0.3381], ["H", 0.8333, 0.5, 0.3381], ["H", 0.0, 0.8333, 0.3381], ["H", 0.0, 0.3333, 0.3381], ["Si", 0.0034, 0.5036, 0.0007], ["Si", 0.1692, 0.836, 0.9992], ["Si", 0.0052, 0.0061, 0.999], ["Si", 0.1659, 0.336, 0.9993], ["Si", 0.3392, 0.6672, 0.0007], ["Si", 0.3348, 0.171, 0.9992], ["Si", 0.5021, 0.4982, 0.9981], ["Si", 0.6695, 0.8333, 0.0002], ["Si", 0.4989, 0.0044, 0.0022], ["Si", 0.6685, 0.3333, 0.9998], ["Si", 0.8344, 0.6641, 0.9994], ["Si", 0.8303, 0.1649, 0.9998], ["C", 0.1706, 0.6703, 0.0135], ["C", 0.3312, 0.0028, 0.0138], ["C", 0.1688, 0.1702, 0.013], ["C", 0.3351, 0.4989, 0.0134], ["C", 0.5044, 0.837, 0.0137], ["C", 0.5012, 0.3329, 0.0134], ["C", 0.6679, 0.6667, 0.013], ["C", 0.836, 0.0011, 0.0131], ["C", 0.6681, 0.1676, 0.0145], ["C", 0.8355, 0.5007, 0.0138], ["C", 0.0017, 0.8356, 0.0124], ["C", 0.998, 0.3331, 0.0133], ["Si", 0.1672, 0.6675, 0.0543], ["Si", 0.3325, 0.0007, 0.0545], ["Si", 0.1673, 0.1674, 0.054], ["Si", 0.3337, 0.4993, 0.054], ["Si", 0.5011, 0.8338, 0.0545], ["Si", 0.4999, 0.3332, 0.054], ["Si", 0.6666, 0.6663, 0.0539], ["Si", 0.8339, 0.0001, 0.0542], ["Si", 0.6673, 0.1672, 0.0547], ["Si", 0.8335, 0.5002, 0.0543], ["Si", 0.0003, 0.8338, 0.0538], ["Si", 0.9995, 0.3331, 0.0542], ["C", 0.1667, 0.5, 0.068], ["C", 0.3333, 0.8333, 0.068], ["C", 0.1667, 1.0, 0.068], ["C", 0.3333, 0.3333, 0.068], ["C", 0.5, 0.6667, 0.068], ["C", 0.5, 0.1667, 0.068], ["C", 0.6667, 0.5, 0.068], ["C", 0.8333, 0.8333, 0.068], ["C", 0.6667, 1.0, 0.068], ["C", 0.8333, 0.3333, 0.068], ["C", 0.0, 0.6667, 0.068], ["C", 0.0, 0.1667, 0.068], ["Si", 0.1667, 0.5, 0.1089], ["Si", 0.3333, 0.8333, 0.1089], ["Si", 0.1667, 1.0, 0.1089], ["Si", 0.3333, 0.3333, 0.1089], ["Si", 0.5, 0.6667, 0.1089], ["Si", 0.5, 0.1667, 0.1089], ["Si", 0.6667, 0.5, 0.1089], ["Si", 0.8333, 0.8333, 0.1089], ["Si", 0.6667, 1.0, 0.1089], ["Si", 0.8333, 0.3333, 0.1089], ["Si", 0.0, 0.6667, 0.1089], ["Si", 0.0, 0.1667, 0.1089], ["C", 0.1667, 0.6667, 0.1226], ["C", 0.3333, 0.0, 0.1226], ["C", 0.1667, 0.1667, 0.1226], ["C", 0.3333, 0.5, 0.1226], ["C", 0.5, 0.8333, 0.1226], ["C", 0.5, 0.3333, 0.1226], ["C", 0.6667, 0.6667, 0.1226], ["C", 0.8333, 0.0, 0.1226], ["C", 0.6667, 0.1667, 0.1226], ["C", 0.8333, 0.5, 0.1226], ["C", 0.0, 0.8333, 0.1226], ["C", 0.0, 0.3333, 0.1226], ["Si", 0.1667, 0.6667, 0.1634], ["Si", 0.3333, 0.0, 0.1634], ["Si", 0.1667, 0.1667, 0.1634], ["Si", 0.3333, 0.5, 0.1634], ["Si", 0.5, 0.8333, 0.1634], ["Si", 0.5, 0.3333, 0.1634], ["Si", 0.6667, 0.6667, 0.1634], ["Si", 0.8333, 0.0, 0.1634], ["Si", 0.6667, 0.1667, 0.1634], ["Si", 0.8333, 0.5, 0.1634], ["Si", 0.0, 0.8333, 0.1634], ["Si", 0.0, 0.3333, 0.1634], ["C", 1.0, 0.5, 0.1769], ["C", 0.1667, 0.8333, 0.1769], ["C", 0.0, 0.0, 0.1769], ["C", 0.1667, 0.3333, 0.1769], ["C", 0.3333, 0.6667, 0.1769], ["C", 0.3333, 0.1667, 0.1769], ["C", 0.5, 0.5, 0.1769], ["C", 0.6667, 0.8333, 0.1769], ["C", 0.5, 1.0, 0.1769], ["C", 0.6667, 0.3333, 0.1769], ["C", 0.8333, 0.6667, 0.1769], ["C", 0.8333, 0.1667, 0.1769], ["Si", 1.0, 0.5, 0.2178], ["Si", 0.1667, 0.8333, 0.2178], ["Si", 0.0, 0.0, 0.2178], ["Si", 0.1667, 0.3333, 0.2178], ["Si", 0.3333, 0.6667, 0.2178], ["Si", 0.3333, 0.1667, 0.2178], ["Si", 0.5, 0.5, 0.2178], ["Si", 0.6667, 0.8333, 0.2178], ["Si", 0.5, 1.0, 0.2178], ["Si", 0.6667, 0.3333, 0.2178], ["Si", 0.8333, 0.6667, 0.2178], ["Si", 0.8333, 0.1667, 0.2178], ["C", 0.1667, 0.6667, 0.2315], ["C", 0.3333, 0.0, 0.2315], ["C", 0.1667, 0.1667, 0.2315], ["C", 0.3333, 0.5, 0.2315], ["C", 0.5, 0.8333, 0.2315], ["C", 0.5, 0.3333, 0.2315], ["C", 0.6667, 0.6667, 0.2315], ["C", 0.8333, 0.0, 0.2315], ["C", 0.6667, 0.1667, 0.2315], ["C", 0.8333, 0.5, 0.2315], ["C", 0.0, 0.8333, 0.2315], ["C", 0.0, 0.3333, 0.2315], ["H", 0.1667, 0.6667, 0.2546], ["H", 0.3333, 0.0, 0.2546], ["H", 0.1667, 0.1667, 0.2546], ["H", 0.3333, 0.5, 0.2546], ["H", 0.5, 0.8333, 0.2546], ["H", 0.5, 0.3333, 0.2546], ["H", 0.6667, 0.6667, 0.2546], ["H", 0.8333, 0.0, 0.2546], ["H", 0.6667, 0.1667, 0.2546], ["H", 0.8333, 0.5, 0.2546], ["H", 0.0, 0.8333, 0.2546], ["H", 0.0, 0.3333, 0.2546], ["O", 0.8361, 0.1896, 0.6287], ["O", 0.9041, 0.0098, 0.8425], ["O", 0.3346, 0.2439, 0.7333], ["In", 0.6289, 0.1915, 0.6581], ["O", 0.6747, 0.9979, 0.8991], ["O", 0.1459, 0.3306, 0.9643], ["Nb", 0.013, 0.3918, 0.6571], ["In", 0.9464, 0.3354, 0.9385], ["O", 0.7928, 0.7051, 0.7482], ["In", 0.6445, 0.6738, 0.6561], ["Nb", 0.5335, 0.0267, 0.8171], ["O", 0.8368, 0.659, 0.9642], ["In", 0.1179, 0.4525, 0.877], ["In", 0.2285, 0.7837, 0.7606], ["O", 0.3558, 0.6712, 0.9661], ["O", 0.0921, 0.7454, 0.7987], ["O", 0.8278, 0.4014, 0.7896], ["In", 0.473, 0.82, 0.88], ["Nb", 0.5276, 0.9046, 0.7142], ["In", 0.9125, 0.192, 0.8219], ["O", 0.1442, 0.3352, 0.6294], ["O", 0.0165, 0.6036, 0.7481], ["O", 0.3711, 0.5877, 0.8836], ["In", 0.208, 0.6772, 0.9407], ["O", 0.3834, 0.4367, 0.7755], ["In", 0.7181, 0.8233, 0.8232], ["O", 0.0654, 0.2909, 0.9081], ["O", 0.6823, 0.0585, 0.6835], ["O", 0.6685, 0.845, 0.6283], ["O", 0.179, 0.5962, 0.8418], ["O", 0.9103, 0.3045, 0.8576], ["In", 0.0157, 0.9371, 0.8693], ["O", 0.8282, 0.8581, 0.6799], ["In", 0.1997, 0.2069, 0.6581], ["O", 0.5842, 0.9026, 0.8406], ["O", 0.0027, 0.012, 0.6299], ["O", 0.1919, 0.0541, 0.9028], ["O", 0.5001, 0.5617, 0.7265], ["O", 0.0129, 0.0168, 0.963], ["O", 0.6711, 0.5313, 0.684], ["O", 0.3381, 0.8924, 0.8618], ["O", 0.5042, 0.0058, 0.6292], ["O", 0.3689, 0.9187, 0.6897], ["O", 0.6754, 0.3282, 0.9652], ["O", 0.8847, 0.8044, 0.8037], ["Nb", 0.2027, 0.2686, 0.757], ["In", 0.8675, 0.6127, 0.7841], ["In", 0.3179, 0.5602, 0.7064], ["O", 0.1509, 0.5358, 0.6793], ["O", 0.6189, 0.6559, 0.854], ["O", 0.2219, 0.1752, 0.7921], ["Nb", 0.1797, 0.7663, 0.8375], ["O", 0.5632, 0.1563, 0.8494], ["In", 0.6543, 0.2435, 0.7606], ["O", 0.4892, 0.2228, 0.6871], ["O", 0.4906, 0.0161, 0.9671], ["O", 0.1883, 0.9932, 0.8395], ["O", 0.0228, 0.0953, 0.7397], ["O", 0.1786, 0.8392, 0.9629], ["O", 0.1574, 0.9287, 0.7494], ["O", 0.3662, 0.7427, 0.7365], ["In", 0.9562, 0.8773, 0.7207], ["In", 0.3652, 0.1251, 0.8702], ["O", 0.3278, 0.6566, 0.6269], ["O", 0.3302, 0.1723, 0.9627], ["In", 0.3339, 0.0116, 0.9349], ["O", 0.658, 0.5147, 0.8986], ["O", 0.4999, 0.048, 0.7366], ["O", 0.5072, 0.4897, 0.9637], ["O", 0.5026, 0.174, 0.7946], ["In", 0.8567, 0.5166, 0.7105], ["O", 0.7104, 0.0927, 0.7984], ["Nb", 0.5929, 0.6147, 0.7635], ["O", 0.1695, 0.8297, 0.6299], ["Nb", 0.4941, 0.5005, 0.8769], ["O", 0.8331, 0.6878, 0.6297], ["O", 0.9877, 0.7256, 0.6961], ["O", 0.3857, 0.3608, 0.9087], ["Nb", 0.509, 0.3945, 0.7032], ["O", 0.0186, 0.5138, 0.9652], ["O", 0.3246, 0.1699, 0.6294], ["In", 0.3117, 0.049, 0.7132], ["O", 0.0078, 0.7201, 0.8587], ["O", 0.6492, 0.4077, 0.7351], ["O", 0.6398, 0.5202, 0.7944], ["O", 0.0547, 0.2875, 0.7886], ["O", 0.6666, 0.3416, 0.6281], ["In", 0.4446, 0.3268, 0.8051], ["O", 0.6791, 0.8399, 0.9637], ["In", 0.3482, 0.8145, 0.6524], ["In", 0.5622, 0.3706, 0.9351], ["O", 0.8091, 0.3734, 0.9108], ["O", 0.3911, 0.8528, 0.9197], ["O", 0.8151, 0.1526, 0.9637], ["O", 0.998, 0.2091, 0.6773], ["O", 0.5022, 0.514, 0.629], ["In", 0.0945, 0.9585, 0.7955], ["O", 0.6977, 0.9386, 0.7312], ["O", 0.1386, 0.0227, 0.686], ["O", 0.0035, 0.5018, 0.6264], ["O", 0.8485, 0.3707, 0.6774], ["O", 0.8949, 0.7956, 0.9023], ["In", 0.8869, 0.5915, 0.8954], ["O", 0.3442, 0.3906, 0.6844], ["O", 0.5017, 0.17, 0.908], ["O", 0.8376, 0.2912, 0.7347], ["O", 0.0839, 0.5893, 0.905], ["O", 0.5889, 0.7545, 0.7848], ["O", 0.4846, 0.7486, 0.6836], ["In", 0.1946, 0.2256, 0.9318], ["In", 0.0011, 0.4159, 0.7648], ["In", 0.0087, 0.8346, 0.6567], ["O", 0.3562, 0.8731, 0.8027], ["In", 0.8545, 0.832, 0.9428], ["O", 0.1679, 0.4093, 0.7377], ["In", 0.6142, 0.9688, 0.9414], ["In", 0.7123, 0.2001, 0.8829], ["O", 0.4192, 0.3375, 0.8502], ["In", 0.8732, 0.1383, 0.7161], ["In", 0.8223, 0.0175, 0.6539]]}, "structure_after_r2scan": {"lattice_angstrom": [[9.228, 5.328, 0.0], [-9.228, 5.328, 0.0], [0.0, 0.0, 46.236]], "sites_fractional": [["Si", 0.9988, 0.5015, 0.5911], ["Si", 0.1659, 0.833, 0.5927], ["Si", 0.0011, 0.0021, 0.593], ["Si", 0.1632, 0.334, 0.593], ["Si", 0.3317, 0.6631, 0.5921], ["Si", 0.3327, 0.1682, 0.594], ["Si", 0.4984, 0.4998, 0.594], ["Si", 0.6638, 0.8326, 0.5924], ["Si", 0.5, 0.0015, 0.5925], ["Si", 0.6641, 0.3346, 0.5935], ["Si", 0.8303, 0.6681, 0.5937], ["Si", 0.8317, 0.171, 0.5924], ["C", 0.1662, 0.6677, 0.5788], ["C", 0.3324, 0.0005, 0.5798], ["C", 0.1655, 0.1682, 0.5797], ["C", 0.331, 0.4973, 0.5793], ["C", 0.4984, 0.8335, 0.5791], ["C", 0.4983, 0.3338, 0.5796], ["C", 0.665, 0.6671, 0.5793], ["C", 0.8329, 0.0021, 0.5802], ["C", 0.6654, 0.1678, 0.5792], ["C", 0.8318, 0.5023, 0.5797], ["C", 0.9994, 0.8344, 0.58], ["C", 0.9984, 0.3343, 0.5786], ["Si", 0.1667, 0.667, 0.5381], ["Si", 0.3333, 0.0002, 0.5386], ["Si", 0.1668, 0.1672, 0.5386], ["Si", 0.3329, 0.4989, 0.5385], ["Si", 0.4997, 0.8332, 0.5383], ["Si", 0.4995, 0.3333, 0.5388], ["Si", 0.6661, 0.6662, 0.5386], ["Si", 0.8333, 0.0004, 0.5386], ["Si", 0.6662, 0.1668, 0.5384], ["Si", 0.8326, 0.5005, 0.5386], ["Si", 0.9999, 0.8334, 0.5386], ["Si", 0.9998, 0.3333, 0.538], ["C", 0.1667, 0.5, 0.5248], ["C", 0.3333, 0.8333, 0.5248], ["C", 0.1667, 1.0, 0.5248], ["C", 0.3333, 0.3333, 0.5248], ["C", 0.5, 0.6667, 0.5248], ["C", 0.5, 0.1667, 0.5248], ["C", 0.6667, 0.5, 0.5248], ["C", 0.8333, 0.8333, 0.5248], ["C", 0.6667, 1.0, 0.5248], ["C", 0.8333, 0.3333, 0.5248], ["C", 0.0, 0.6667, 0.5248], ["C", 0.0, 0.1667, 0.5248], ["Si", 0.1667, 0.5, 0.4838], ["Si", 0.3333, 0.8333, 0.4838], ["Si", 0.1667, 1.0, 0.4838], ["Si", 0.3333, 0.3333, 0.4838], ["Si", 0.5, 0.6667, 0.4838], ["Si", 0.5, 0.1667, 0.4838], ["Si", 0.6667, 0.5, 0.4838], ["Si", 0.8333, 0.8333, 0.4838], ["Si", 0.6667, 1.0, 0.4838], ["Si", 0.8333, 0.3333, 0.4838], ["Si", 0.0, 0.6667, 0.4838], ["Si", 0.0, 0.1667, 0.4838], ["C", 0.1667, 0.6667, 0.4702], ["C", 0.3333, 0.0, 0.4702], ["C", 0.1667, 0.1667, 0.4702], ["C", 0.3333, 0.5, 0.4702], ["C", 0.5, 0.8333, 0.4702], ["C", 0.5, 0.3333, 0.4702], ["C", 0.6667, 0.6667, 0.4702], ["C", 0.8333, 0.0, 0.4702], ["C", 0.6667, 0.1667, 0.4702], ["C", 0.8333, 0.5, 0.4702], ["C", 0.0, 0.8333, 0.4702], ["C", 0.0, 0.3333, 0.4702], ["Si", 0.1667, 0.6667, 0.4293], ["Si", 0.3333, 0.0, 0.4293], ["Si", 0.1667, 0.1667, 0.4293], ["Si", 0.3333, 0.5, 0.4293], ["Si", 0.5, 0.8333, 0.4293], ["Si", 0.5, 0.3333, 0.4293], ["Si", 0.6667, 0.6667, 0.4293], ["Si", 0.8333, 0.0, 0.4293], ["Si", 0.6667, 0.1667, 0.4293], ["Si", 0.8333, 0.5, 0.4293], ["Si", 0.0, 0.8333, 0.4293], ["Si", 0.0, 0.3333, 0.4293], ["C", 1.0, 0.5, 0.4158], ["C", 0.1667, 0.8333, 0.4158], ["C", 0.0, 0.0, 0.4158], ["C", 0.1667, 0.3333, 0.4158], ["C", 0.3333, 0.6667, 0.4158], ["C", 0.3333, 0.1667, 0.4158], ["C", 0.5, 0.5, 0.4158], ["C", 0.6667, 0.8333, 0.4158], ["C", 0.5, 1.0, 0.4158], ["C", 0.6667, 0.3333, 0.4158], ["C", 0.8333, 0.6667, 0.4158], ["C", 0.8333, 0.1667, 0.4158], ["Si", 1.0, 0.5, 0.3749], ["Si", 0.1667, 0.8333, 0.3749], ["Si", 0.0, 0.0, 0.3749], ["Si", 0.1667, 0.3333, 0.3749], ["Si", 0.3333, 0.6667, 0.3749], ["Si", 0.3333, 0.1667, 0.3749], ["Si", 0.5, 0.5, 0.3749], ["Si", 0.6667, 0.8333, 0.3749], ["Si", 0.5, 1.0, 0.3749], ["Si", 0.6667, 0.3333, 0.3749], ["Si", 0.8333, 0.6667, 0.3749], ["Si", 0.8333, 0.1667, 0.3749], ["C", 0.1667, 0.6667, 0.3612], ["C", 0.3333, 0.0, 0.3612], ["C", 0.1667, 0.1667, 0.3612], ["C", 0.3333, 0.5, 0.3612], ["C", 0.5, 0.8333, 0.3612], ["C", 0.5, 0.3333, 0.3612], ["C", 0.6667, 0.6667, 0.3612], ["C", 0.8333, 0.0, 0.3612], ["C", 0.6667, 0.1667, 0.3612], ["C", 0.8333, 0.5, 0.3612], ["C", 0.0, 0.8333, 0.3612], ["C", 0.0, 0.3333, 0.3612], ["H", 0.1667, 0.6667, 0.3381], ["H", 0.3333, 0.0, 0.3381], ["H", 0.1667, 0.1667, 0.3381], ["H", 0.3333, 0.5, 0.3381], ["H", 0.5, 0.8333, 0.3381], ["H", 0.5, 0.3333, 0.3381], ["H", 0.6667, 0.6667, 0.3381], ["H", 0.8333, 0.0, 0.3381], ["H", 0.6667, 0.1667, 0.3381], ["H", 0.8333, 0.5, 0.3381], ["H", 0.0, 0.8333, 0.3381], ["H", 0.0, 0.3333, 0.3381], ["Si", 0.0016, 0.4999, 0.0007], ["Si", 0.1677, 0.8321, 0.9993], ["Si", 0.0048, 0.0032, 0.9991], ["Si", 0.1648, 0.3337, 0.9993], ["Si", 0.3395, 0.6654, 0.0006], ["Si", 0.3348, 0.1681, 0.9994], ["Si", 0.5008, 0.4959, 0.9981], ["Si", 0.6697, 0.8297, 0.0005], ["Si", 0.4986, 0.0017, 0.002], ["Si", 0.6688, 0.331, 0.9997], ["Si", 0.8333, 0.6606, 0.9996], ["Si", 0.8278, 0.1599, 0.9999], ["C", 0.1698, 0.6671, 0.0132], ["C", 0.3306, 0.9998, 0.0135], ["C", 0.1688, 0.1683, 0.0127], ["C", 0.3342, 0.4969, 0.0132], ["C", 0.5044, 0.835, 0.0136], ["C", 0.5012, 0.331, 0.0132], ["C", 0.6671, 0.6633, 0.0131], ["C", 0.8359, 0.998, 0.0131], ["C", 0.6668, 0.165, 0.0144], ["C", 0.8349, 0.4979, 0.0138], ["C", 0.0008, 0.833, 0.0122], ["C", 0.9966, 0.3298, 0.0131], ["Si", 0.1671, 0.6669, 0.0543], ["Si", 0.3324, 0.0002, 0.0545], ["Si", 0.1673, 0.1671, 0.0541], ["Si", 0.3335, 0.4989, 0.0541], ["Si", 0.5013, 0.8336, 0.0546], ["Si", 0.4999, 0.3328, 0.054], ["Si", 0.6664, 0.6657, 0.0541], ["Si", 0.8339, 0.9996, 0.0543], ["Si", 0.667, 0.1668, 0.0548], ["Si", 0.8333, 0.4995, 0.0544], ["Si", 0.0001, 0.8334, 0.0539], ["Si", 0.999, 0.3325, 0.0542], ["C", 0.1667, 0.5, 0.068], ["C", 0.3333, 0.8333, 0.068], ["C", 0.1667, 1.0, 0.068], ["C", 0.3333, 0.3333, 0.068], ["C", 0.5, 0.6667, 0.068], ["C", 0.5, 0.1667, 0.068], ["C", 0.6667, 0.5, 0.068], ["C", 0.8333, 0.8333, 0.068], ["C", 0.6667, 1.0, 0.068], ["C", 0.8333, 0.3333, 0.068], ["C", 0.0, 0.6667, 0.068], ["C", 0.0, 0.1667, 0.068], ["Si", 0.1667, 0.5, 0.1089], ["Si", 0.3333, 0.8333, 0.1089], ["Si", 0.1667, 1.0, 0.1089], ["Si", 0.3333, 0.3333, 0.1089], ["Si", 0.5, 0.6667, 0.1089], ["Si", 0.5, 0.1667, 0.1089], ["Si", 0.6667, 0.5, 0.1089], ["Si", 0.8333, 0.8333, 0.1089], ["Si", 0.6667, 1.0, 0.1089], ["Si", 0.8333, 0.3333, 0.1089], ["Si", 0.0, 0.6667, 0.1089], ["Si", 0.0, 0.1667, 0.1089], ["C", 0.1667, 0.6667, 0.1226], ["C", 0.3333, 0.0, 0.1226], ["C", 0.1667, 0.1667, 0.1226], ["C", 0.3333, 0.5, 0.1226], ["C", 0.5, 0.8333, 0.1226], ["C", 0.5, 0.3333, 0.1226], ["C", 0.6667, 0.6667, 0.1226], ["C", 0.8333, 0.0, 0.1226], ["C", 0.6667, 0.1667, 0.1226], ["C", 0.8333, 0.5, 0.1226], ["C", 0.0, 0.8333, 0.1226], ["C", 0.0, 0.3333, 0.1226], ["Si", 0.1667, 0.6667, 0.1634], ["Si", 0.3333, 0.0, 0.1634], ["Si", 0.1667, 0.1667, 0.1634], ["Si", 0.3333, 0.5, 0.1634], ["Si", 0.5, 0.8333, 0.1634], ["Si", 0.5, 0.3333, 0.1634], ["Si", 0.6667, 0.6667, 0.1634], ["Si", 0.8333, 0.0, 0.1634], ["Si", 0.6667, 0.1667, 0.1634], ["Si", 0.8333, 0.5, 0.1634], ["Si", 0.0, 0.8333, 0.1634], ["Si", 0.0, 0.3333, 0.1634], ["C", 1.0, 0.5, 0.1769], ["C", 0.1667, 0.8333, 0.1769], ["C", 0.0, 0.0, 0.1769], ["C", 0.1667, 0.3333, 0.1769], ["C", 0.3333, 0.6667, 0.1769], ["C", 0.3333, 0.1667, 0.1769], ["C", 0.5, 0.5, 0.1769], ["C", 0.6667, 0.8333, 0.1769], ["C", 0.5, 1.0, 0.1769], ["C", 0.6667, 0.3333, 0.1769], ["C", 0.8333, 0.6667, 0.1769], ["C", 0.8333, 0.1667, 0.1769], ["Si", 1.0, 0.5, 0.2178], ["Si", 0.1667, 0.8333, 0.2178], ["Si", 0.0, 0.0, 0.2178], ["Si", 0.1667, 0.3333, 0.2178], ["Si", 0.3333, 0.6667, 0.2178], ["Si", 0.3333, 0.1667, 0.2178], ["Si", 0.5, 0.5, 0.2178], ["Si", 0.6667, 0.8333, 0.2178], ["Si", 0.5, 1.0, 0.2178], ["Si", 0.6667, 0.3333, 0.2178], ["Si", 0.8333, 0.6667, 0.2178], ["Si", 0.8333, 0.1667, 0.2178], ["C", 0.1667, 0.6667, 0.2315], ["C", 0.3333, 0.0, 0.2315], ["C", 0.1667, 0.1667, 0.2315], ["C", 0.3333, 0.5, 0.2315], ["C", 0.5, 0.8333, 0.2315], ["C", 0.5, 0.3333, 0.2315], ["C", 0.6667, 0.6667, 0.2315], ["C", 0.8333, 0.0, 0.2315], ["C", 0.6667, 0.1667, 0.2315], ["C", 0.8333, 0.5, 0.2315], ["C", 0.0, 0.8333, 0.2315], ["C", 0.0, 0.3333, 0.2315], ["H", 0.1667, 0.6667, 0.2546], ["H", 0.3333, 0.0, 0.2546], ["H", 0.1667, 0.1667, 0.2546], ["H", 0.3333, 0.5, 0.2546], ["H", 0.5, 0.8333, 0.2546], ["H", 0.5, 0.3333, 0.2546], ["H", 0.6667, 0.6667, 0.2546], ["H", 0.8333, 0.0, 0.2546], ["H", 0.6667, 0.1667, 0.2546], ["H", 0.8333, 0.5, 0.2546], ["H", 0.0, 0.8333, 0.2546], ["H", 0.0, 0.3333, 0.2546], ["O", 0.8343, 0.1817, 0.6288], ["O", 0.8989, 0.9799, 0.8418], ["O", 0.3348, 0.2185, 0.7327], ["In", 0.637, 0.1814, 0.6567], ["O", 0.6677, 0.9718, 0.8997], ["O", 0.1444, 0.3272, 0.964], ["Nb", 0.0151, 0.3802, 0.6563], ["In", 0.9434, 0.3222, 0.9399], ["O", 0.7922, 0.6749, 0.7473], ["In", 0.6388, 0.6615, 0.6561], ["Nb", 0.5303, 0.9964, 0.8171], ["O", 0.8355, 0.6518, 0.9643], ["In", 0.107, 0.4279, 0.8778], ["In", 0.2298, 0.7591, 0.7602], ["O", 0.3587, 0.6723, 0.9659], ["O", 0.0878, 0.7173, 0.7986], ["O", 0.8264, 0.371, 0.7887], ["In", 0.4658, 0.796, 0.8805], ["Nb", 0.5315, 0.8804, 0.7127], ["In", 0.9081, 0.1634, 0.8213], ["O", 0.1415, 0.3259, 0.6292], ["O", 0.0166, 0.5767, 0.7476], ["O", 0.368, 0.5651, 0.8824], ["In", 0.2015, 0.6657, 0.9414], ["O", 0.3825, 0.4068, 0.7763], ["In", 0.7121, 0.7925, 0.8231], ["O", 0.0538, 0.2672, 0.9086], ["O", 0.679, 0.0371, 0.6829], ["O", 0.6654, 0.8357, 0.6283], ["O", 0.1664, 0.5664, 0.842], ["O", 0.9043, 0.2738, 0.8571], ["In", 0.0116, 0.9123, 0.8696], ["O", 0.8314, 0.8472, 0.6799], ["In", 0.1951, 0.189, 0.6572], ["O", 0.5766, 0.8696, 0.8408], ["O", 0.0031, 0.004, 0.6296], ["O", 0.1862, 0.0328, 0.9026], ["O", 0.4954, 0.5314, 0.7272], ["O", 0.0145, 0.0127, 0.9625], ["O", 0.6671, 0.5136, 0.6834], ["O", 0.33, 0.8639, 0.8614], ["O", 0.503, 0.0004, 0.6285], ["O", 0.3669, 0.8907, 0.6896], ["O", 0.6771, 0.3257, 0.9649], ["O", 0.8779, 0.7755, 0.8024], ["Nb", 0.2043, 0.2417, 0.7569], ["In", 0.8661, 0.583, 0.7836], ["In", 0.3174, 0.5379, 0.7065], ["O", 0.1501, 0.5162, 0.6801], ["O", 0.6113, 0.6178, 0.8519], ["O", 0.2213, 0.1444, 0.7915], ["Nb", 0.1696, 0.7372, 0.8377], ["O", 0.5577, 0.1233, 0.8497], ["In", 0.6518, 0.2143, 0.7593], ["O", 0.489, 0.1998, 0.6861], ["O", 0.4895, 0.0107, 0.9667], ["O", 0.1808, 0.9641, 0.8395], ["O", 0.0241, 0.0698, 0.7393], ["O", 0.1745, 0.8317, 0.9628], ["O", 0.1552, 0.901, 0.7489], ["O", 0.3661, 0.7181, 0.7359], ["In", 0.956, 0.8537, 0.7205], ["In", 0.3601, 0.0957, 0.8704], ["O", 0.3285, 0.6528, 0.627], ["O", 0.3318, 0.1679, 0.9624], ["In", 0.3312, 0.0007, 0.9356], ["O", 0.6506, 0.4927, 0.8993], ["O", 0.4956, 0.0209, 0.7362], ["O", 0.5032, 0.4867, 0.9635], ["O", 0.5041, 0.1455, 0.7944], ["In", 0.8558, 0.4981, 0.71], ["O", 0.7056, 0.0571, 0.7983], ["Nb", 0.5924, 0.5845, 0.7633], ["O", 0.1641, 0.8246, 0.6289], ["Nb", 0.487, 0.4727, 0.8768], ["O", 0.8283, 0.6799, 0.6293], ["O", 0.9854, 0.705, 0.6951], ["O", 0.3744, 0.3393, 0.9089], ["Nb", 0.5079, 0.3707, 0.7019], ["O", 0.0138, 0.5064, 0.9649], ["O", 0.3253, 0.1622, 0.6289], ["In", 0.3121, 0.0246, 0.7125], ["O", 0.9968, 0.6929, 0.8586], ["O", 0.6498, 0.3815, 0.7337], ["O", 0.6385, 0.486, 0.7932], ["O", 0.0535, 0.2594, 0.7886], ["O", 0.667, 0.3351, 0.6281], ["In", 0.4432, 0.296, 0.8057], ["O", 0.6796, 0.8304, 0.9638], ["In", 0.3382, 0.8133, 0.6497], ["In", 0.549, 0.3565, 0.9368], ["O", 0.8123, 0.3537, 0.9093], ["O", 0.3833, 0.8379, 0.9192], ["O", 0.8088, 0.1404, 0.9639], ["O", 0.999, 0.1931, 0.6765], ["O", 0.4988, 0.5045, 0.6287], ["In", 0.0884, 0.9291, 0.7953], ["O", 0.7004, 0.918, 0.7308], ["O", 0.1416, 0.0031, 0.6852], ["O", 0.0055, 0.495, 0.6268], ["O", 0.8477, 0.3525, 0.6773], ["O", 0.8892, 0.776, 0.9029], ["In", 0.8805, 0.5715, 0.8968], ["O", 0.3431, 0.369, 0.6841], ["O", 0.4988, 0.1533, 0.9078], ["O", 0.838, 0.2618, 0.7346], ["O", 0.082, 0.574, 0.9049], ["O", 0.5868, 0.7242, 0.7843], ["O", 0.496, 0.7237, 0.6851], ["In", 0.1847, 0.2075, 0.933], ["In", 0.001, 0.3879, 0.7642], ["In", 0.0021, 0.82, 0.6562], ["O", 0.351, 0.8449, 0.8026], ["In", 0.856, 0.8249, 0.9432], ["O", 0.1697, 0.3827, 0.7381], ["In", 0.601, 0.9453, 0.9419], ["In", 0.7087, 0.1752, 0.8833], ["O", 0.4139, 0.306, 0.8506], ["In", 0.876, 0.1133, 0.7151], ["In", 0.8233, 0.0054, 0.6526]]}, "definitions": "The barrier for holes is the channel's valence edge less the insulator's, and that for electrons is the insulator's conduction edge less the channel's. By our own rule, the glass's valence edge passes over one filled level for every 20 anions, which in oxides usually puts it 0.2 to 0.7 eV under the highest, and with nitrogen can put it further. Its conduction edge passes over up to as many empty levels that are spread over fewer than ten atoms.", "run_times": ["r²SCAN and HSE06 on the channel's crystal (8 atoms): 8 s on 16 vCPUs (Intel Xeon).", "melt, quench and vibrations of the glass with PET-MAD, 6 runs (108 atoms): 2,076 to 2,560 s each on 4 vCPUs (AMD EPYC).", "r²SCAN relaxation of the glass in the DFT code, 6 runs (108 atoms): 312 to 765 s each on 16 vCPUs (AMD EPYC, Intel Xeon).", "levels of the glass in the DFT code, once with HSE06 and twice with dielectric-dependent PBE0, 6 runs (108 atoms): 258 to 495 s each on 16 vCPUs (AMD EPYC).", "melt and quench of the insulator on the channel with PET-MAD, 10 runs (288 atoms): 1,340 to 3,153 s each on 16 vCPUs (AMD EPYC).", "r²SCAN relaxation of the stack in the DFT code, 10 runs (384 atoms): 210 to 680 s each on 16 vCPUs (AMD EPYC, Intel Xeon)."]}